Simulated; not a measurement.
{"formula": "LaAu2Ge2", "space_group": "I4/mmm", "property": "the elastic constants, and the bulk, shear and Young's moduli, in a hybrid", "method": {"name": "small strains in a hybrid, starting from the crystal as relaxed in r²SCANh", "program": "dft", "run_in": "r²SCANh", "as_run": ["There are no elastic constants in r²SCANh. A strained cell's energy doesn't fit a stress that is linear in the strain, as happens near an instability. That was in r²SCAN at r²SCANh's lattice, where the cells are first relaxed, so none was run in r²SCANh."], "in_general": "The crystal is strained slightly along each independent direction, in the hybrid that relaxed it and its own magnetic order. Each cell's atoms are relaxed on a coarse k-mesh, and r²SCAN's change of stress on a fine one corrects for that, except in a magnetic or correlated insulator, or where a strain nearly closes r²SCAN's gap. The moduli are Hill's means at 0 K. The DFT code relaxes the crystal and each strained cell's atoms, and gives the stresses. Our own scripts combine them and fit the constants."}, "values": {"bulk_modulus_in_GPa": null, "shear_modulus_in_GPa": null, "Young's_modulus_in_GPa": null}, "structure": {"cell": {"a": 4.502, "c": 10.317}, "sites": [["La", "2a", 0, 0, 0], ["Au", "4d", 0, 0.5, 0.25], ["Ge", "4e", 0, 0, 0.3801]], "relaxed_in": "r²SCANh", "starting_structure": "a calculated one from the Alexandria database"}, "notes_on_the_results": {"notes": ["There are no elastic constants in r²SCANh. A strained cell's energy doesn't fit a stress that is linear in the strain, as happens near an instability. That was in r²SCAN at r²SCANh's lattice, where the cells are first relaxed, so none was run in r²SCANh."]}, "run_times": {"this_calculation": ["r²SCAN relaxation in a fixed cell for the elastic constants, 5 runs (5 atoms, 15×15×15 k-mesh): from 42 s to 2.5 min (both of those: 3 steps) on 16 vCPUs, summing to 8.7 min."]}}